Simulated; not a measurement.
{"formula": "Sr3Zn8Al3", "space_group": "Immm", "property": "plasma frequency and Fermi velocity", "method": {"name": "r²SCAN", "program": "The DFT code and BoltzTraP2 26.3.1", "known_error": "In our tests on 28 metals, its plasma frequencies missed the measured ones by 13% in the median and were mostly too high, most of all in the magnets Fe and FeSn, at 1.7 and 2.6 times the measured."}, "notes": ["BoltzTraP2 interpolated the bands from 818 irreducible k-points. The sums over the Fermi surface are at 300 K, without spin–orbit coupling. The plasma frequency is Drude's, unscreened. All electrons are taken to have one mean free path λ, which isn't calculated. Correlations that make electrons heavier are left out."], "structure": {"cell": {"a": 4.381, "b": 9.757, "c": 13.24}, "sites": [["Sr", "2a", 0, 0, 0], ["Sr", "4i", 0, 0, 0.298], ["Zn", "8l", 0, 0.2813, 0.1304], ["Zn", "8l", 0, 0.3541, 0.3353], ["Al", "2d", 0.5, 0, 0.5], ["Al", "4h", 0, 0.2028, 0.5]], "relaxed_in": "r²SCAN", "starting_structure": "a calculated one from the Alexandria database"}, "values": {"plasma_frequency_eV": 3.87, "rms_fermi_velocity_1e5_m_per_s": 5.25, "resistivity_times_mean_free_path_1e-16_ohm_m2": 18.9, "lowest_plasma_frequency_eV": 2.83, "highest_plasma_frequency_eV": 4.91, "resistivity_times_mean_free_path_along_best_axis_1e-16_ohm_m2": 12.4, "resistivity_times_mean_free_path_along_worst_axis_1e-16_ohm_m2": 33.0}, "ground_state": {"method": "r²SCAN", "program": "dft", "energy_above_hull_meV_per_atom": 58, "magnetic_order": "none"}, "notes_on_the_results": {"notes": ["The plasma frequency is 4.91 eV along a, 3.59 along c and 2.83 along b, with a root mean square of 3.87. On their own k-mesh, these sums have 0.42 states per eV and atom at the Fermi level.", "The resistivity times λ is 12.4 × 10⁻¹⁶ Ω m² along a, 20.7 along c and 33.0 along b, with a harmonic mean of 18.9."]}, "run_times": {"this_property": ["r²SCAN single point with band energies, 7 runs (14 atoms, 160 k-points): from 12 s (bands at 54 k-points) to 40 s (bands at 818 k-points) on 16 vCPUs (AMD EPYC), summing to 2.9 min.", "BoltzTraP2, band interpolation and Boltzmann transport, 4 runs (14 atoms, 7 bands): from 4 s (54 irreducible k-points) to 8 s (818 irreducible k-points) on 4 vCPUs (AMD EPYC), summing to 24 s.", "Together these used 48 vCPU-minutes."]}}